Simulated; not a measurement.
{"formula": "Zr8Bi", "space_group": "I4/mmm", "property": "electric field gradients and quadrupole couplings", "method": {"name": "r²SCAN", "program": "dft", "known_error": "In our tests on 74 crystals, 83 quadrupole couplings of various elements lay typically 10% from the measured ones, and within 25% four times in five, though small ones can be far off."}, "notes": ["The gradients are for atoms at rest. Vzz is the tensor's principal value of largest size. A coupling is the size of eQVzz/h, for the isotope's tabulated quadrupole moment Q (Stone, IAEA, INDC(NDS)-0833, 2021, and for Bi arXiv:2503.19488). A site's number counts its element's sites in the structure's order. The gradients are calculated with harder PAW data than usual, which can change the gradients at elements other than Bi by about a tenth.", "Spin–orbit coupling is left out, which can move the gradients at and beside Bi. In our tests it moved some heavy elements' by next to nothing, and Bi's in Bi₂Se₃ by over half."], "caution": "Some of these results are doubtful; see the notes after them.", "values": {"sites": {"Zr1": {"Vzz_1e21_V_per_m2": -3.64, "asymmetry": 0.45, "isotope": "91Zr", "quadrupole_coupling_size_MHz": 15.5, "highest_NQR_line_MHz": 4.48}, "Zr2": {"Vzz_1e21_V_per_m2": 4.05, "asymmetry": 0.26, "isotope": "91Zr", "quadrupole_coupling_size_MHz": 17.2, "highest_NQR_line_MHz": 5.1}, "Bi": {"Vzz_1e21_V_per_m2": -12.1, "asymmetry": 0.0, "Vzz_axis": "along c", "isotope": "209Bi", "quadrupole_coupling_size_MHz": 123, "highest_NQR_line_MHz": 20.5}}}, "structure": {"cell": {"a": 9.897, "c": 4.291}, "sites": [["Zr", "8h", 0.3307, 0.3307, 0], ["Zr", "8i", 0.3351, 0, 0], ["Bi", "2a", 0, 0, 0]], "relaxed_in": "r²SCAN", "starting_structure": "a calculated one from the Alexandria database"}, "ground_state": {"method": "r²SCAN", "program": "dft", "energy_above_hull_meV_per_atom": 41, "magnetic_order": "none"}, "notes_on_the_results": {"notes": ["By Löwdin's projections, Bi's p orbital along the axis of Vzz holds 1.28 electrons, and the two across it 1.23 each on average. These counts move charge from anions to cations, so they compare only between sites with like neighbours, and to about 0.03 electron. In our tests an imbalance of under 0.2 electron followed the gradient poorly.", "At Zr1 and Zr2, a coarser mesh of k-points may change the gradient by up to a quarter, or by 0.04 × 10²¹ V/m² where it is small."]}, "run_times": {"this_property": ["r²SCAN single point with electric field gradients, 2 runs (9 atoms, 800 eV cutoff): 19 s (1,029 k-points) and 37 s (2,187 k-points) on 16 vCPUs (AMD EPYC).", "r²SCAN single point (9 atoms, 648 k-points): 33 s on 4 vCPUs (AMD EPYC).", "Together these used 17 vCPU-minutes."]}}